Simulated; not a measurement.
{"property": "core-level binding energies and their shifts (XPS)", "surface": "amorphous Si₃N₄ with 4.3 NH₂ and 4.3 NH per nm²", "species": "CO2 (carbon dioxide), after a reaction on the surface. It has become CH2NO2 (with NH2 from the slab, bonded to the surface's Si). Within the slab 1 Si–N bond opened.", "structure_from": "r²SCAN+rVV10 in our DFT code relaxed it, after a search with a learned potential. That search was for the whole adsorbate and met this product on the way, so other products may lie lower, and the barrier to it wasn't calculated. In that functional it lies at -0.78 eV from the clean slab and the free adsorbate.", "series": ["Core levels of the products of the adsorption of oxidants on amorphous Si₃N₄ with 4.3 NH₂ and 4.3 NH per nm², changing the oxidant"], "slab": "The slab was cut from a glass that learned NEP potentials quenched from the melt, and that r²SCAN+rVV10 relaxed to zero stress. Its lower part is held, and the cut bonds there are capped with H. The learned PET-MAD-S 1.6 annealed both the glass and the slab's top, and r²SCAN+rVV10 then chose among several forms. Here its cell has 31 Si, 46 N, 28 H, 2 O and C in all, on 1.16 nm², which makes 0.86 of the added species per nm². This is one patch of 1.2 nm² of one glass, whose sites differ from each other and from other patches'. Its top has tetrahedra that share an edge, which may be unusually reactive. The clean face is metastable, as a rearranged form of a slab of 105 atoms lies about 2.9 eV lower in r²SCAN+rVV10.", "definition": "A binding energy is the energy that takes one electron out of that atom's core shell, with the other electrons relaxed and the nuclei held, as in the main line of an X-ray photoelectron spectrum (XPS). It counts from the clean face's vacuum level, with the substrate's own lines held where they are on the clean face, as spectra are aligned in practice. A measured spectrum counts from the sample's Fermi level, and so lies several eV lower, so it's the distances between the lines here, the substrate's included, that compare with one. A shift is this line less the other, so that a positive one is a higher binding energy. Its initial-state part is the change in the depth of the shell's Kohn–Sham level without a hole, and its final-state part is the rest, which is negative where the hole is better screened. Satellites, multiplets and vibrations are left out.", "method": "Plane-wave PAW DFT in VASP 6.6.1, in r²SCAN, HSE06 and PBEsol, all on that one structure, with a cutoff of 450 eV, real-space projectors, Gaussian smearing of 0.05 eV, the Γ point, and the Coulomb kernel cut off across the vacuum. The PAW files are Si_GW, N_GW, H, O and C. Each energy is the difference of two self-consistent total energies, with and without the hole (ΔSCF). The hole is spherical and has no spin, and the rest of the core is frozen. The runs have no spin. The electron leaves the slab. Our own classical correction turns the thin slab, with a hole in every cell, into a thick solid with one hole. It treats the hole as a charge in a layered dielectric (after Komsa and Pasquarello, Phys. Rev. Lett. 110, 095505, 2013), whose permittivity is the slab's own answer to a field in r²SCAN. With a hole the bands' fillings are held, with few or no empty bands, so VASP's warnings of too few bands and of their order are expected. The energy is minimised until a step gains under 3 meV, or for at most 16 steps (twice, if those still gain over 30), in PBEsol from the ground state's orbitals, and then in each other functional from the last one's. That aims at the state which grows out of the ground state, though where the hole pulls an empty level down, electrons can drift into it. Charges are Bader's, from critic2, and count the hole's own. They're only a rough guide to a shift, since a hole makes its atom's basin swell, and the border between two atoms of one element moves easily. So a species' gain of Bader electrons overstates what the hole draws from the slab, most of all where its atom is bonded to the surface. A bond here is a distance within about 0.4 Å of the sum of two covalent radii.", "scale": "The calculation gives only differences, so each functional is made to match one measured line of each element, which no shift depends on: O 1s at 539.9 eV in H2O gas (as given by Ozaki et al., 2016); C 1s at 290.84 eV in CH4 gas (as given by Wang and Chong, 2025); Si 2p3/2 at 107.1 eV in SiH4 gas (our estimate from the 107.3 eV that Ozaki et al., 2016 give for Si 2p, which we take for the doublet's centre); N 1s at 405.52 eV in NH3 gas (as given by Jana and Herbert, 2023).", "known_errors": "Our lab check was on OH, water and small molecules on oxides, half of them on TiO₂. r²SCAN missed 14 measured shifts between two lines of one element in one sample by 0.30 eV on average, or 11% of their mean size (HSE06 by 0.31 eV and PBEsol by 0.29 eV), and by 1.1 at most, and had the right sign in 14 of the 14 of 0.2 eV or more. It missed 4 distances between lines of unlike elements by 0.34 eV on average, or 0.16% (HSE06 by 0.26 eV and PBEsol by 0.53 eV), and by 0.5 at most. That met our own marks. It had no case like this one, with such a species on this sort of substrate, so these values' errors may be larger. On the molecules by which we chose the PAW files, r²SCAN's shifts differed on average from those of all-electron PySCF, whose whole core relaxes, by 0.03 eV for O (2%; 8 molecules; 0.05 eV in the final-state part alone), 0.05 eV for C (1%; 10 molecules; 0.03 eV in the final-state part alone), 0.18 eV for Si (7%; 6 molecules; 0.11 eV in the final-state part alone) and 0.04 eV for N (1%; 8 molecules; 0.02 eV in the final-state part alone). In tests on a few insulators and semiconductors, a line moved by 0.03 eV on average and 0.16 at most with the holes twice as far apart, at the same coverage (21 holes, in PBEsol); by 0.03 eV on average and 0.10 at most with a thicker slab (9 holes, in PBEsol); by 0.01 eV on average and 0.08 at most with a finer k-mesh (15 holes, in PBEsol); by 0.03 eV on average and 0.13 at most with a cutoff of 600 eV and exact projectors (9 holes, in r²SCAN). Between our thin slabs of one compound, the distance of the substrate's own lines from each other varies by up to about 0.4 eV (0.7 in SrTiO₃). No shift of a surface species from a free molecule was checked against measurements, and such a one also has the error of the face's vacuum level. The lines are for this coverage, and include the field of the species in the other cells. In three PBEsol tests outside metals, a quarter of the coverage moved a line by 0.14 to 0.37 eV, or 14 to 27% of the species' change to the vacuum level. A line also depends on its structure: bonds 0.02 Å shorter moved one molecule's Hf 4f by 0.22 eV.", "substrate": {"about": "Its own lines are of a hole on one atom near the clean slab's middle, which is only 5 Å under its outermost atoms, moved by their initial-state shifts to the mean of that element's atoms there.", "binding_energy_eV": {"Si 2p3/2": {"r²SCAN": 105.23, "HSE06": 105.27, "PBEsol": 105.11}, "N 1s": {"r²SCAN": 401.02, "HSE06": 401.07, "PBEsol": 401.17}}, "standard_deviation_of_those_atoms'_levels_in_r²SCAN_eV": {"Si": 0.29, "N": 0.36}, "electronic_permittivity_in_the_slab's_middle_in_r²SCAN": 4.1, "change_of_the_vacuum_level_from_the_clean_face's_in_r²SCAN_eV": 0.1}, "lines": [{"line": "O 1s", "atom": "O1", "which_is": "O in CO2, bonded to C, and to Si of the surface", "atoms_like_it_with_itself": 1, "bond_lengths_ang": {"C": [1.35], "surface Si": [1.68]}, "height_over_the_clean_face's_outermost_heavy_atom_ang": -0.9, "binding_energy_eV": {"r²SCAN": 537.04, "HSE06": 537.05, "PBEsol": 537.02}, "shifts": [{"from": "free CO2's O bonded to C", "eV": {"r²SCAN": -4.4, "HSE06": -4.37, "PBEsol": -4.4}, "initial-state_part_in_r²SCAN_eV": -2.04, "final-state_part_in_r²SCAN_eV": -2.36}], "in_r²SCAN": {"bader_charge_without_and_with_the_hole_e": [-1.41, -0.81], "species'_gain_of_bader_electrons_with_the_hole": 0.35, "correction_for_the_hole's_images_already_included_eV": 2.42}}, {"line": "C 1s", "atom": "C2", "which_is": "C in CO2, bonded to 2 O, and to N of the surface", "atoms_like_it_with_itself": 1, "bond_lengths_ang": {"O": [1.22, 1.35], "surface N": [1.35]}, "height_over_the_clean_face's_outermost_heavy_atom_ang": 0.1, "rerun": "So r²SCAN and HSE06 were run again from r²SCAN's own ground state, which stops sooner, with less of that transfer, and those are the values here. Where a transfer is real, the first value may be the better one. PBEsol's correction for the images takes the new dipole too. At first r²SCAN gave 293.89 eV.", "doubt": "Its energy was slow to settle, probably as electrons drifted into a level that the hole pulls down. So every functional's value may include some or all of that transfer, and a measured line may be split, or lie higher. ", "binding_energy_eV": {"r²SCAN": 294.18, "HSE06": 294.41, "PBEsol": 293.93}, "shifts": [{"from": "free CO2's C bonded to 2 O", "eV": {"r²SCAN": -3.45, "HSE06": -3.5, "PBEsol": -3.45}, "initial-state_part_in_r²SCAN_eV": -0.92, "final-state_part_in_r²SCAN_eV": -2.53}], "in_r²SCAN": {"bader_charge_without_and_with_the_hole_e": [2.17, 0.8], "species'_gain_of_bader_electrons_with_the_hole": 0.98, "correction_for_the_hole's_images_already_included_eV": 2.56}}, {"line": "O 1s", "atom": "O3", "which_is": "O in CO2, bonded to C", "atoms_like_it_with_itself": 1, "bond_lengths_ang": {"C": [1.22]}, "hydrogen_bonds": ["accepted from N, 2.16 Å from the H", "accepted from N, 2.20 Å from the H"], "height_over_the_clean_face's_outermost_heavy_atom_ang": 0.4, "binding_energy_eV": {"r²SCAN": 536.23, "HSE06": 536.21, "PBEsol": 536.26}, "shifts": [{"from": "free CO2's O bonded to C", "eV": {"r²SCAN": -5.21, "HSE06": -5.21, "PBEsol": -5.16}, "initial-state_part_in_r²SCAN_eV": -3.03, "final-state_part_in_r²SCAN_eV": -2.18}], "in_r²SCAN": {"bader_charge_without_and_with_the_hole_e": [-1.23, -0.68], "species'_gain_of_bader_electrons_with_the_hole": 0.35, "correction_for_the_hole's_images_already_included_eV": 2.6}}, {"line": "Si 2p3/2", "atom": "Si4", "which_is": "surface Si bonded to 3 N, and to O of the species", "atoms_like_it_with_itself": 1, "bond_lengths_ang": {"N": [1.67, 1.68, 1.7], "species O": [1.68]}, "height_over_the_clean_face's_outermost_heavy_atom_ang": -2.4, "binding_energy_eV": {"r²SCAN": 105.59, "HSE06": 105.63, "PBEsol": 105.43}, "shifts": [{"from": "the substrate's own line", "eV": {"r²SCAN": 0.35, "HSE06": 0.36, "PBEsol": 0.32}, "initial-state_part_in_r²SCAN_eV": 0.12, "final-state_part_in_r²SCAN_eV": 0.23}], "in_r²SCAN": {"bader_charge_without_and_with_the_hole_e": [3.12, 3.2], "correction_for_the_hole's_images_already_included_eV": 2.2}}, {"line": "N 1s", "atom": "N5", "which_is": "surface N bonded to 2 H, and to C of the species", "atoms_like_it_with_itself": 1, "bond_lengths_ang": {"H": [1.0, 1.01], "species C": [1.35]}, "height_over_the_clean_face's_outermost_heavy_atom_ang": 0.9, "binding_energy_eV": {"r²SCAN": 405.0, "HSE06": 405.0, "PBEsol": 404.91}, "shifts": [{"from": "the substrate's own line", "eV": {"r²SCAN": 3.98, "HSE06": 3.93, "PBEsol": 3.75}, "initial-state_part_in_r²SCAN_eV": 2.59, "final-state_part_in_r²SCAN_eV": 1.39}], "in_r²SCAN": {"bader_charge_without_and_with_the_hole_e": [-1.32, -1.28], "correction_for_the_hole's_images_already_included_eV": 2.66}}], "agreement_of_the_functionals": {"shifts_whose_sign_they_agree_on": 5, "shifts_whose_sign_they_disagree_on": 0, "their_mean_span": "0.08 eV, or 2% of the shifts' mean size"}, "clean_face's_top_atoms'_binding_energies_in_r²SCAN_eV": ["N bonded to 2 H and Si, 1.0 Å deep: 402.50", "Si bonded to 4 N, 2.6 Å deep: 105.38", "N bonded to H and 2 Si, 2.2 Å deep: 401.38", "N bonded to 3 Si, 3.2 Å deep: 400.43", "N bonded to 3 Si, 3.0 Å deep: 401.13"], "structure": {"about": "In Å, with z along the outward normal. The atoms with lines are numbered, and the rest of the species and the slab's nearest atoms follow.", "cell_ang": [[10.728, 0.0, 0.0], [0.593, 10.854, 0.0], [0.0, 0.0, 21.0]], "atoms": ["O1 0.00 0.00 0.00", "C2 0.37 0.71 1.09", "O3 -0.09 1.81 1.34", "Si4 0.90 -0.01 -1.42", "N5 1.26 0.06 1.86", "H 1.65 0.54 2.66", "H 1.66 -0.81 1.55", "N 0.01 0.07 -2.83", "N 1.72 -1.47 -1.36", "N 1.91 1.36 -1.52", "H -1.44 1.69 -0.33", "H 0.73 3.17 -0.18", "H 1.46 -2.23 -0.74", "N -1.76 1.78 -1.30", "Si 3.59 1.08 -1.47", "Si 3.01 -1.76 -2.45", "Si -0.63 -1.31 -3.69", "Si 1.38 2.85 -2.38", "Si -0.40 1.42 -3.86", "N 0.93 3.75 -0.99", "N 4.07 -0.44 -2.14", "Si -2.35 0.44 -2.26", "N -2.03 -1.21 -2.65"]}, "run_times": ["the ground state of a slab in VASP, in PBEsol and then r²SCAN and then HSE06, with its answer to a field (108 atoms): 778 s on 16 vCPUs (AMD EPYC).", "a core hole of a slab in VASP, in PBEsol and then r²SCAN and then HSE06, 5 runs (108 atoms): 323 to 453 s each on 16 vCPUs (AMD EPYC, Intel Xeon).", "a core hole of a slab in VASP, in r²SCAN and then HSE06 (108 atoms): 462 s on 16 vCPUs (Intel Xeon)."]}